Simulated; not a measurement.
{"property": "migration barrier of a dopant or an impurity", "host": "C", "host_structure": "diamond-cubic", "guest": "Hf", "defect": "interstitial Hf", "charge": 0, "unpaired_electrons": 0, "choice_of_charge": "A rough first look in r²SCAN tried the charges +4, +3, +2, +1 and 0, and set aside +4 and +3, for which it had no lowest form that held its carriers. This one was taken as the lowest of the rest over part of the gap. It needn't be the stable one at a given Fermi level.", "definition": "The highest point of the lowest path that was found on which the guest can travel without end in at least one direction, counted from the defect's lowest form (a form is a relaxed local minimum), at a fixed charge and spin. As for diffusion in equilibrium, the path needn't pass through that form, though a guest that starts there has to get out of it first. The guest may take a host atom's site while that atom stays beside it (within 3.3 Å for the lowest form, unless the path has a lower one, and about 4.7 Å on the way, or 0.3 Å more in the larger cell). It leaves out the energy to form the defect, and any trapping at others.", "method": "Plane-wave PAW DFT in our DFT code, on the host's r²SCAN lattice, with the supercell fixed and all atoms free. Forms were relaxed from many starts and joined by climbing-image elastic bands, in r²SCAN at 420 eV, in 128 sites with one mean-value k-point. The search then went on from its low forms and hops in 432 sites with the Γ point. In all it took 132 relaxations and 134 bands in r²SCAN. r²SCAN's barrier is from single points on the deciding structures, at 520 eV with one mean-value k-point. HSE06's adds to each of those the change from r²SCAN to HSE06 in the 128-site cell, where both relaxed the forms and the bands. HSE06 had no search of its own. The barrier has no spin polarisation. Single points at 420 eV, with the searches' k-points, then tested the lowest form and the highest saddle against r²SCAN's triplet and, if that lay under 2.5 eV above, against a start with opposite spins. Warnings about magnetism can come from those. There is no zero-point, thermal, spin–orbit or added dispersion term.", "known_errors": "Against measured barriers of interstitials, r²SCAN missed 13 in covalent semiconductors, mostly silicon, by 0.11 eV on average (at worst 0.75 too low); 5 of H, Li and He in TiO₂, SnO₂ and In₂O₃ by 0.42 eV on average (at worst 1.15 too low); and 10 loosely measured ones, most in nitrides, by 0.43 eV on average (at worst 1.15 too low). HSE06 did about as well. None was of a halogen or in HfO₂, ZrO₂ or Al₂O₃, and a measured barrier can include trapping or be along a harder direction. The search can miss a lower form or path. A second one, with other random starts and twice the effort, moved 3 of 97 barriers by over 0.1 eV. VASP, on the same structures, came within 0.02 eV of 18 r²SCAN barriers of closed-shell defects in hosts with a gap, on average, and 0.11 at worst.", "migration_barrier_eV": {"r2SCAN": 3.27, "HSE06": 3.25}, "r2SCAN_barrier_is_for_travel": "in all three dimensions, to within about 0.05 eV", "directions": {"about": "These are r²SCAN's as relaxed, and those by extent count from form A. Directions and planes are in the conventional cell, and stand for their equivalents, which together may span more dimensions than one path does. All but the lowest had a lighter search, and so are upper bounds.", "r2SCAN_barriers_by_extent_of_travel_eV": {"in all three dimensions": 3.31}}, "path": {"about": "Structures and energies here are r²SCAN's as relaxed, before the final single points, and energies count from form A. A letter stands for all of a form's copies by symmetry, and a hop may be taken either way. Up to five of the lowest forms are listed, with those on the path. Other atoms than those named may lie well off their sites.", "forms": {"A": {"r2SCAN_energy_eV": 0.0, "is": "Hf between the sites, with a displaced C atom 2.1 Å from it. Nearest to the guest are 10 C at 1.94 to 2.28 Å."}, "B": {"r2SCAN_energy_eV": 0.17, "is": "Hf between the sites, with a displaced C atom 2.2 Å from it. Nearest to the guest are 10 C at 1.94 to 2.33 Å."}, "C": {"r2SCAN_energy_eV": 0.43, "is": "Hf 0.8 Å from a site of C, with a displaced C atom 2.1 Å from it. Nearest to the guest are 9 C at 1.90 to 2.33 Å."}, "D": {"r2SCAN_energy_eV": 0.93, "is": "Hf 0.6 Å from a site of C, with a displaced C atom 3.0 Å from it. Nearest to the guest are 7 C at 1.93 to 2.27 Å."}, "E": {"r2SCAN_energy_eV": 1.12, "is": "Hf 0.5 Å from a site of C, with a displaced C atom 1.9 Å from it. Nearest to the guest are 8 C at 1.89 to 2.23 Å."}, "F": {"r2SCAN_energy_eV": 1.46, "is": "Hf 0.4 Å from a site of C, with a displaced C atom 2.1 Å from it. Nearest to the guest are 8 C at 1.88 to 2.33 Å."}, "G": {"r2SCAN_energy_eV": 2.04, "is": "Hf between the sites. Nearest to the guest are 10 C at 1.89 to 2.13 Å."}, "H": {"r2SCAN_energy_eV": 2.47, "is": "Hf between the sites. Nearest to the guest are 10 C at 1.89 to 2.15 Å."}}, "hops": [{"hop": 1, "between": ["G", "A"], "largest_moves": "C by 0.8 Å and C by 0.8 Å", "r2SCAN_energies_along_it_eV": [2.04, 2.61, 3.33, 1.91, 0.65, 0.24, 0.0], "is_the_highest": true, "its_moments_or_occupations_change_on_the_way": true}, {"hop": 2, "between": ["H", "G"], "largest_moves": "C by 0.7 Å and C by 0.7 Å", "r2SCAN_energies_along_it_eV": [2.47, 3.05, 2.72, 2.43, 2.04]}, {"hop": 3, "between": ["A", "B"], "largest_moves": "C by 0.5 Å", "r2SCAN_energies_along_it_eV": [0.0, 0.07, 0.18, 0.23, 0.17]}, {"hop": 4, "between": ["B", "C"], "largest_moves": "C by 0.8 Å", "r2SCAN_energies_along_it_eV": [0.17, 0.67, 1.51, 0.92, 0.43]}, {"hop": 5, "between": ["E", "C"], "largest_moves": "C by 0.8 Å", "r2SCAN_energies_along_it_eV": [1.12, 1.42, 2.18, 0.91, 0.43]}, {"hop": 6, "between": ["F", "E"], "largest_moves": "C by 0.7 Å and C by 0.6 Å", "r2SCAN_energies_along_it_eV": [1.46, 1.5, 1.49, 1.72, 1.12]}, {"hop": 7, "between": ["F", "F"], "largest_moves": "C by 0.8 Å and Hf by 0.8 Å", "r2SCAN_energies_along_it_eV": [1.46, 1.72, 2.28, 2.98, 1.93, 1.46]}], "a_sequence_of_hops_that_repeats": [1, 2, 2, 1, 3, 4, 5, 6, 7, 6, 5, 4, 3], "at_the_highest_saddle": "Nearest to the guest are 10 C at 1.91 to 2.21 Å."}, "r2SCAN_as_relaxed_by_sites_in_the_supercell_eV": {"128": 3.15, "432": 3.31, "128, for the larger cell's form and saddle": 3.32}, "structures": {"about": "The cells are the host's r²SCAN ones. The atoms are those within 4.5 Å of the guest, in Å from it, as r²SCAN relaxed them. The saddle needn't lie beside the lowest form.", "space_group": "Fd-3m (227)", "conventional_cell_ang": [[3.56, 0.0, 0.0], [0.0, 3.56, 0.0], [0.0, 0.0, 3.56]], "supercell_ang": [[0.0, 10.68, 10.68], [10.68, 0.0, 10.68], [10.68, 10.68, 0.0]], "lowest_form": ["Hf 0.00 0.00 0.00", "C 0.11 -1.93 0.15", "C 1.93 -0.12 0.15", "C -1.35 1.35 -0.43", "C 0.09 -0.09 -1.97", "C 0.49 1.32 1.40", "C -1.32 -0.49 1.40", "C 1.47 -1.46 -0.58", "C -0.35 2.17 0.41", "C -2.17 0.35 0.41", "C -0.33 0.32 2.23", "C 1.19 -1.19 -1.92", "C 2.49 1.04 -0.62", "C -1.04 -2.49 -0.62", "C 0.70 1.12 -2.51", "C -1.12 -0.71 -2.51", "C 1.52 1.96 -1.47", "C -1.96 -1.52 -1.47", "C 2.57 -0.73 1.28", "C 0.72 -2.57 1.28", "C 0.62 2.91 -0.56", "C -2.91 -0.62 -0.56", "C 1.56 -1.56 2.13", "C 0.64 -0.64 3.01", "C -2.07 2.07 -1.46", "C 1.52 2.05 2.14", "C -2.05 -1.52 2.14", "C -1.20 3.01 1.27", "C -3.01 1.20 1.27", "C -1.19 1.19 3.08", "C 2.49 -2.49 -0.36", "C 0.58 -2.43 -2.52", "C 2.43 -0.58 -2.52", "C -2.07 2.07 2.15", "C -0.22 -3.35 -1.53", "C 3.35 0.22 -1.53", "C -0.31 -1.61 -3.43", "C 1.61 0.31 -3.43", "C 1.63 -3.46 0.43", "C 3.46 -1.63 0.43", "C -0.24 2.02 -3.27", "C -2.02 0.24 -3.27", "C 3.31 1.98 0.32", "C -1.98 -3.32 0.32", "C -1.14 2.91 -2.35", "C -2.91 1.14 -2.35", "C 2.42 2.89 1.20", "C -2.90 -2.42 1.20", "C 3.35 0.23 2.13", "C -0.23 -3.35 2.13", "C 2.42 1.13 3.00", "C -1.13 -2.42 3.00", "C -0.25 3.80 -1.46", "C -3.80 0.25 -1.46", "C 1.53 3.79 0.32", "C -3.79 -1.53 0.32", "C 1.54 0.24 3.89", "C -0.25 -1.54 3.89", "C -2.96 2.96 -0.57", "C 0.64 2.95 3.03", "C -2.95 -0.64 3.03", "C 4.24 -0.69 -0.58", "C 0.69 -4.24 -0.58", "C 0.65 -0.65 -4.25", "C -2.06 3.85 0.34", "C -3.85 2.06 0.34", "C -0.26 3.84 2.13", "C -3.84 0.26 2.13", "C -0.26 2.06 3.92", "C -2.06 0.26 3.92", "C 2.42 2.89 -2.35", "C -2.89 -2.42 -2.35", "C -1.13 1.13 -4.16"], "highest_saddle": ["Hf 0.00 0.00 0.00", "C -1.38 0.52 -1.21", "C 0.52 -1.38 -1.21", "C 0.17 1.95 0.10", "C 1.95 0.17 0.10", "C -0.38 -0.38 1.89", "C -1.27 -1.27 0.86", "C 1.36 1.36 0.73", "C -0.35 -0.35 -2.05", "C -0.29 -2.18 -0.17", "C -2.18 -0.29 -0.17", "C 2.49 -1.01 0.83", "C -1.01 2.49 0.83", "C 0.76 2.58 -1.05", "C 2.58 0.76 -1.05", "C 0.64 0.64 -2.79", "C -1.16 0.63 2.62", "C 0.63 -1.16 2.62", "C 1.58 1.58 -1.91", "C -1.98 1.52 1.66", "C 1.52 -1.98 1.66", "C 1.62 1.62 2.01", "C -2.93 0.65 0.77", "C 0.65 -2.93 0.77", "C -2.07 1.54 -1.95", "C 1.54 -2.07 -1.95", "C -1.19 -1.19 -2.88", "C -2.99 -1.19 -1.02", "C -1.19 -2.99 -1.02", "C -2.09 -2.09 1.71", "C -2.06 -2.06 -1.92", "C 2.55 2.55 0.67", "C 0.66 2.49 2.68", "C 2.49 0.66 2.68", "C -0.20 3.38 1.73", "C 3.38 -0.20 1.73", "C -0.25 1.54 3.50", "C 1.54 -0.25 3.50", "C 1.65 3.47 -0.18", "C 3.47 1.65 -0.18", "C -1.96 3.32 -0.11", "C 3.32 -1.96 -0.11", "C -1.12 2.43 -2.78", "C 2.43 -1.12 -2.78", "C -0.22 3.35 -1.91", "C 3.35 -0.22 -1.91", "C -2.89 2.43 -1.00", "C 2.43 -2.89 -1.00", "C -0.24 1.54 -3.67", "C 1.54 -0.24 -3.67", "C -2.06 -0.24 3.50", "C -0.24 -2.06 3.50", "C -2.94 -1.14 2.59", "C -1.14 -2.94 2.59", "C -3.80 1.55 -0.11", "C 1.55 -3.80 -0.11", "C -2.96 0.65 -2.83", "C 0.65 -2.96 -2.83", "C -3.81 -0.24 1.68", "C -0.24 -3.81 1.68", "C -2.95 -2.95 0.79", "C -2.06 -0.25 -3.72", "C -0.25 -2.06 -3.72", "C -3.83 -0.25 -1.92", "C -0.25 -3.83 -1.92", "C -2.05 -3.84 -0.12", "C -3.84 -2.05 -0.12", "C 0.70 4.26 0.79", "C 4.26 0.70 0.79", "C 2.46 2.46 -2.81", "C 0.65 0.65 4.38", "C -1.10 4.22 -1.00", "C 4.22 -1.10 -1.00"]}, "warnings_in_any_run_including_those_set_aside": {"cutoff_below_recommended": "The cutoff of 420 eV is below the recommended 500 eV.", "changed_orbitals": "An atom's p, d or f electrons moved to other orbitals or atoms between two SCF runs.", "lost_moment": "An atom or the cell lost its initial magnetic moment.", "changed_spin": "The magnetic moment of an atom or the cell changed by 0.1 Bohr magnetons between two SCF runs.", "neb_end_point": "The last end point is at least 0.250 eV higher than another geometry on the same side of the energy maximum, so the barrier from this end point is underestimated.", "neb_electronic_states": "The barrier may be based on energies from two different electronic states."}, "run_times": ["a first look at one charge, with several r²SCAN relaxations side by side, in our DFT code (129 atoms): 271 s on 16 vCPUs (AMD EPYC).", "a stretch of the search, which is many r²SCAN relaxations and elastic bands, in our DFT code, 3 runs (129 to 433 atoms): 735 to 6,248 s each on 16 vCPUs (AMD EPYC).", "r²SCAN single point, in our DFT code, 2 runs (129 atoms): 15 to 18 s each on 16 vCPUs (AMD EPYC).", "r²SCAN single point, at the higher cutoff and on the finer mesh, in our DFT code, 5 runs (433 atoms): 51 to 68 s each on 16 vCPUs (AMD EPYC).", "relaxations in r²SCAN and then in HSE06, in our DFT code, 2 runs (129 atoms): 58 to 64 s each on 16 vCPUs (AMD EPYC).", "elastic bands in r²SCAN and then in HSE06, with their ends' relaxations, in our DFT code, 3 runs (129 atoms): 394 to 722 s each on 16 vCPUs (AMD EPYC).", "HSE06 single point, in our DFT code (129 atoms): 34 s on 16 vCPUs (AMD EPYC).", "r²SCAN single points that test a closed shell against spin-polarised states, in our DFT code (433 atoms): 295 s on 16 vCPUs (AMD EPYC).", "r²SCAN and HSE06 single points that test a closed shell against spin-polarised states, in our DFT code, 2 runs (129 atoms): 225 to 241 s each on 16 vCPUs (AMD EPYC)."]}